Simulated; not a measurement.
{"formula": "AsF5", "space_group": "I4/m", "property": "band gap under pressure", "method": {"name": "r²SCAN+rVV10, from cells of slightly less and more volume with the shape and atoms relaxed, at 0 K", "program": "dft", "known_error": "In our tests of r²SCAN on nine mostly stiff crystals without moments, the gap's dE/d ln V was on average 1.0 eV from the measured one and its dE/dP 7 meV per GPa, though a soft crystal's error per GPa can be many times that."}, "notes": ["Its molecules, chains or layers are only weakly bound to one another, so the modulus, and any slope per GPa, is rough.", "The remaining notes are on the crystal's structure and ground state.", "The gap of a halide in r²SCAN+rVV10 is typically 25 to 35% too narrow, by our tests."], "caution": "Some of these results are doubtful; see the notes after them.", "structure": {"cell": {"a": 6.21, "c": 3.782}, "sites": [["As", "2a", 0, 0, 0], ["F", "2b", 0, 0, 0.5], ["F", "8h", 0.0713, 0.2632, 0]], "relaxed_in": "r²SCAN+rVV10", "starting_structure": "a calculated one from the Alexandria database"}, "values": {"gap_slope_with_pressure_meV_per_GPa": -4.6, "gap_slope_with_log_volume_eV": 0.08, "least_direct_gap_slope_with_log_volume_eV": -0.89, "hydrostatic_bulk_modulus_GPa": 17.0}, "ground_state": {"method": "r²SCAN+rVV10", "program": "dft", "energy_above_hull_meV_per_atom": 25, "band_gap_eV": 5.08, "magnetic_order": "none"}, "notes_on_the_results": {"notes": ["With 2% less and more volume (steps of 0.02 in ln V), and the shape and atoms relaxed, the pressure changes by +0.38 and −0.31 GPa, which is a bulk modulus of 17.0 GPa. Each 1% of volume changes a by 0.49% and c by 0.03%.", "The r²SCAN+rVV10 gap changes by −1 meV when squeezed and by +3 meV when stretched, so dE/d ln V is 0.08 eV and dE/dP is −4.6 meV per GPa. The two sides differ, so that slope is rough.", "The least direct gap changes by +19 meV when squeezed and by −16 meV when stretched, so its dE/d ln V is −0.89 eV and its dE/dP is 52.1 meV per GPa.", "A slope of under 1 eV in the volume is within the method's error, so even its sign is unsure.", "The remaining notes are on the crystal's structure and ground state.", "The crystal lies 25 meV per atom above another structure of this formula, a measured one (COD 1540289) in space group P6_3/mmc, made of separate AsF₅ molecules."]}, "run_times": {"this_property": ["r²SCAN+rVV10 relaxation in a fixed cell, 5 runs (6 atoms, 500 k-points): from 3 s (1 step) to 9 s (3 steps) on 16 vCPUs (Intel Xeon), summing to 32 s.", "r²SCAN+rVV10 single point with band energies, 3 runs (6 atoms, 160 k-points, bands at 44 k-points): 5 to 10 s each on 4 vCPUs (Intel Xeon), summing to 23 s.", "Together these used 10 vCPU-minutes."]}}